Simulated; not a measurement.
{"formula": "W3MoTe6Se2", "space_group": "P-6m2", "property": "refractive index and optical absorption", "method": {"name": "r²SCAN with spin–orbit coupling, by independent particles, with the shift that would give HSE06's gap without the coupling, and without excitons, local fields or phonons", "program": "dft"}, "notes": ["Optical spectrum by independent particles, in the DFT code with r²SCAN and spin–orbit coupling, on the structure that r²SCAN+rVV10 relaxed, without excitons, local fields or phonons. Each transition is smeared by 0.1 eV, which limits how well an onset is placed.", "The remaining notes are on the crystal's structure and ground state.", "The ground state's two gaps alone don't show whether spin–orbit coupling has inverted the bands.", "With spin–orbit coupling a gap in r²SCAN+rVV10 is usually too narrow, unless the bands are inverted, so it needn't be nearer the real one than the gap without."], "caution": "Some of these results are doubtful; see the notes after them.", "structure": {"cell": {"a": 3.474, "c": 27.927}, "sites": [["W", "1a", 0, 0, 0], ["W", "2h", "1/3", "2/3", 0.2433], ["Mo", "1b", 0, 0, 0.5], ["Te", "2g", 0, 0, 0.178], ["Te", "2g", 0, 0, 0.3087], ["Te", "2h", "1/3", "2/3", 0.4348], ["Se", "2h", "1/3", "2/3", 0.0576]], "relaxed_in": "r²SCAN+rVV10", "starting_structure": "a calculated one from the Alexandria database"}, "values": {"refractive_index_at_589_nm": null, "onset_of_direct_absorption_at_1_per_μm_eV": null}, "ground_state": {"method": "r²SCAN+rVV10", "program": "dft", "energy_above_hull_meV_per_atom": 41, "magnetic_order": "none"}, "notes_on_the_results": {"notes": ["Since the unshifted direct gap with the coupling is so narrow, none of the figures in these notes is given as a value.", "Every transition is moved up by 0.25 eV, which without the coupling would make the least direct gap 0.63 eV, as in HSE06. The coupling narrows r²SCAN's least direct gap by 0.25 eV, to 0.13 eV, which the shift makes 0.38 eV. It narrows r²SCAN's band gap by 0.25 eV, and the same change turns the 0.63 eV in HSE06 into 0.38 eV.", "Averaged over polarisations, absorption reaches 1 per μm (10⁴ cm⁻¹) at 1.18 eV, which is 0.80 eV above the band gap of 0.38 eV, and 10 per μm at 1.65 eV. At 589 nm (2.10 eV) it is 26 per μm. Direct absorption that is under 1 per μm, but can still matter in a thick piece, begins at the least direct gap of 0.38 eV.", "Some polarisation reaches 1 per μm at 1.15 eV, and at 1.55 eV all of them do, a spread of 0.40 eV. By axis, it is first reached at 1.15 eV across c and 1.55 eV along c.", "Up to 7 eV, the mean ε₂, smoothed by 0.1 eV, has peaks of 15 at 2.8 eV and 15 at 4.6 eV.", "With the ions held, the mean permittivity is 14.52 in the static limit, for a long-wave index of 3.81 and a birefringence of 0.794. At 589 nm the mean refractive index is 4.25 (4.51 across c and 3.78 along c), with a birefringence of 0.733. That photon's energy lies above the direct gap, so the index there is the real part of a complex one, and can change fast with the wavelength. The mean index doesn't rise from 656 nm to 486, where it is 4.53 and 4.31, so it has no Abbe number.", "Sunlight (AM1.5G) offers 67.2 mA/cm² above the band gap of 0.38 eV, of which a film 500 nm thick on a mirror, with no reflection at its front, absorbs 42.6. With only the radiative loss of a perfect absorber with that gap, the film's efficiency would be 5.0%.", "Without the coupling, by the same functional and shift, absorption would reach 1 per μm at 1.38 eV, which is 0.75 eV above its band gap of 0.63 eV; the spread between polarisations would be 0.35 eV; at 589 nm the absorption would be 26 per μm and the index 4.36; the film's efficiency would be 10.9%.", "Local fields would lower the index and the absorption most for light polarised perpendicular to its layers. The shift exceeds the unshifted direct gap with the coupling, so the strength of the absorption near the edge is uncertain. The coupling could be strong enough here to have inverted the bands, which this crystal's symmetry wouldn't show. If it has, this isn't an ordinary insulator's spectrum. With the coupling the unshifted direct gap is under 0.15 eV. In this sum one k-point at so narrow a gap stands for its whole cell of the mesh, or is missed, so the absorption near the edge and the permittivity can be out several times over.", "The remaining notes are on the crystal's structure and ground state.", "In r²SCAN+rVV10, a gap as narrow as this crystal's is often half the real one, or less."], "on_the_method": {"known_error": "Our tests don't cover a spectrum that fails its checks."}}, "run_times": {"this_property": ["r²SCAN single point, 2 runs (12 atoms): 11 s (49 k-points) and 29 s (242 k-points) on 4 vCPUs (AMD EPYC).", "r²SCAN single point with band energies (12 atoms, 162 k-points, bands at 62 k-points): 15 s on 16 vCPUs (AMD EPYC).", "r²SCAN single point with band energies (12 atoms, 162 k-points, bands at 4 k-points): 20 s on 4 vCPUs (AMD EPYC).", "HSE06 single point with band energies (12 atoms, 64 k-points, bands at 5 k-points): 52 s on 16 vCPUs (AMD EPYC).", "HSE06 single point (12 atoms, 64 k-points): 33 s on 16 vCPUs (AMD EPYC).", "r²SCAN+SOC single point with band energies (12 atoms, 64 k-points, with a search for the band edges over many further k-points): 19 s on 16 vCPUs (AMD EPYC).", "r²SCAN+SOC ground state and band symmetries (12 atoms, 128 k-points): 1.9 min on 16 vCPUs (AMD EPYC).", "r²SCAN+SOC single point with independent-particle optics (12 atoms, 162 k-points, 10,368-point k-mesh for the optics, 332 bands): 28 min on 16 vCPUs (AMD EPYC).", "r²SCAN single point with independent-particle optics (12 atoms, 162 k-points, 10,368-point k-mesh for the optics, 166 bands): 3.2 min on 16 vCPUs (AMD EPYC).", "r²SCAN single point with independent-particle optics (12 atoms, 200 k-points, 166 bands, k·p interpolation between the k-points): 1.9 min on 4 vCPUs (AMD EPYC).", "Together these used 9.6 vCPU-hours."]}}